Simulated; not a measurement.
{"formula": "Ag4ZrS4", "space_group": "I-42m", "property": "effective masses", "method": {"name": "r²SCAN without spin–orbit coupling or phonons, as the bare bands' conductivity masses, averaged over each edge's carriers at 300 K", "program": "The DFT code and BoltzTraP2 26.3.1", "known_error": "In our tests against HSE06 with spin–orbit coupling, r²SCAN's mean masses were 8% off for the electrons of 12 semiconductors and 13% off for the holes of nine, which were mostly too light."}, "notes": ["A carrier's mass is the harmonic mean over directions.", "The distance to the next band is the least at one k-point, among the states within 0.1 eV of the edge.", "Coordinates of k are in the reciprocal axes of the conventional cell.", "The remaining notes are on the crystal's structure and ground state.", "r²SCAN puts Cu's and Ag's filled d levels too high, so such a compound's gap is typically 0.6 to 1.1 eV too narrow, and can close."], "values": {"electron_mass_mₑ": 0.49, "electron_masses_by_direction_mₑ": {"in the ab plane": 0.45, "along c": 0.62}, "electron_density_of_states_mass_mₑ": 0.49, "effective_density_of_conduction_states_at_300_K_per_cm3": 8.7e+18, "conduction_bottom_at": "Γ", "distance_to_the_next_conduction_band_eV": 1.15, "hole_mass_mₑ": 1.9, "hole_masses_by_direction_mₑ": {"in the ab plane": 1.3, "along c": 50}, "hole_density_of_states_mass_mₑ": 4.9, "effective_density_of_valence_states_at_300_K_per_cm3": 2.7e+20, "valence_top_at": "zone-boundary point k = (0.5, 0.5, 0)", "distance_to_the_next_valence_band_eV": 0.06}, "structure": {"cell": {"a": 6.127, "c": 11.105}, "sites": [["Ag", "4c", 0, 0.5, 0], ["Ag", "4e", 0, 0, 0.2829], ["Zr", "2a", 0, 0, 0], ["S", "8i", 0.2294, 0.2294, 0.1262]], "relaxed_in": "r²SCAN", "starting_structure": "a calculated one from the Alexandria database"}, "ground_state": {"method": "r²SCAN", "program": "dft", "energy_above_hull_meV_per_atom": 51, "magnetic_order": "none"}, "run_times": {"this_property": ["r²SCAN single point with band energies, 3 runs (9 atoms, 75 k-points): from 8 s (bands at 1 k-point) to 13 s (bands at 19 k-points) on 4 vCPUs (AMD EPYC), summing to 32 s.", "r²SCAN single point with band energies, 4 runs (9 atoms, 75 k-points): from 13 s (bands at 175 k-points) to 20 s (bands at 320 k-points) on 16 vCPUs (AMD EPYC), summing to 65 s.", "BoltzTraP2, band interpolation and Boltzmann transport (9 atoms, 4 bands, 407 irreducible k-points): 19 s on 4 vCPUs (AMD EPYC).", "Together these used 21 vCPU-minutes."]}}